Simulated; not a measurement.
{"material": "amorphous Si₅₆Ge₂₃Na₂₁ oxide", "family": "silicate glasses and oxynitrides", "design": {"base": "Si", "second": "Ge", "second_percent": 23, "third": "Na", "third_percent": 21, "fourth": null, "fourth_percent": 0, "nitrogen": 0}, "nominal_atomic_percent": {"Ge": 8.57, "Na": 7.82, "O": 62.76, "Si": 20.86}, "method": "One cell of this glass, which learned potentials quenched from the melt and DFT then relaxed. One cell's values scatter about the glass's. Springs kept the hot anions from pairing. So fast a quench leaves more disorder than a real glass has, and the composition may really crystallise or unmix. VASP then calculated the cells in r²SCAN+rVV10 at one k-point, without spin. A learned potential proposes how the ions follow a strain or a field, and directions in which it slides are pinned. That can leave one cell's modulus a fifth too high. The moduli are Voigt's averages, an upper bound. Neighbours are counted within 1.32 times the cation's usual distance to its three nearest anions, and their means are over the cations. The mean bond length averages each kind of bond's median. The formation energy is from the elements' crystals and molecules, with no correction. The electrons' responses are plain r²SCAN's. The spectrum is of independent electrons on a finer mesh, with the empty bands raised by HSE06's shift. Tauc's line is fitted where α is 30,000 to 200,000 per cm, and no gap is given where it ends well below the cells' lowest transitions. The index is at 633 nm, from ε∞ in a finite field, with that spectrum's dispersion.", "check_against_measurements": {"summary": "Against measurements on dense films and bulk glasses of oxides and oxynitrides, this method's mean error, and its root-mean-square error in a change, were: density 1% low and 5% (45 cases); Young's modulus 18% low and 21% (29 cases); index 1% high and 3% (34 cases); dielectric constant κ 3% low and 37% (76 cases); Tauc gap 13% low and 23% (31 cases, and 1 with no value). Over amorphous materials of all sorts, they were 1% high and 2% for 50 bond lengths, and 1% high and 13% for 53 coordination numbers. No formation energy or thermal conductivity was compared.", "properties": {"density": {"bar": "met", "least_change_taken_as_resolved": "12%"}, "Young's modulus": {"bar": "missed, with an error in a change of 21% (23% among films), against a bar of 11% and 64% for predicting no change", "least_change_taken_as_resolved": "26%"}, "refractive index": {"bar": "missed, with an error in a change of 4.1% among films, against a bar of 3.5% and 19% for predicting no change", "least_change_taken_as_resolved": "7%"}, "dielectric constant κ": {"bar": "missed, with an error in a change of 37% (45% among films), against a bar of 15% and 90% for predicting no change", "least_change_taken_as_resolved": "45%"}, "Tauc gap": {"bar": "missed, with an error in a change of 23%, against a bar of 9% and 39% for predicting no change", "least_change_taken_as_resolved": "26%"}, "mean bond length": {"bar": "missed, with an error in a change of 2.7% among films, against a bar of 2% and 22% for predicting no change", "least_change_taken_as_resolved": "4%"}, "mean coordination number": {"bar": "missed, with an error in a change of 13% (15% among films), against a bar of 10% and 69% for predicting no change", "least_change_taken_as_resolved": "17%"}}}, "atoms_in_the_cell": {"Ge": 9, "Na": 8, "O": 64, "Si": 21}, "density_g_per_cm3": 2.801, "youngs_modulus_gpa": 59.318, "mean_coordination": 4.395, "mean_bond_length_angstrom": 1.885, "formation_energy_ev_per_atom": -2.564, "bulk_modulus_gpa": 40.022, "shear_modulus_gpa": 23.671, "failures": [], "structure_from_the_learned_potential": {"cubic_cell_side_angstrom": 11.35, "positions_angstrom": {"Ge": [[3.107, 3.995, 10.342], [4.599, 2.313, 1.196], [7.062, 8.554, 5.365], [1.147, 8.417, 1.416], [9.785, 4.02, 6.04], [1.063, 2.154, 5.657], [4.269, 9.99, 4.926], [2.391, 0.037, 0.669], [8.198, 3.798, 8.881]], "Na": [[11.157, 2.691, 8.904], [4.01, 1.412, 8.024], [5.311, 1.97, 4.349], [8.661, 6.541, 7.893], [9.477, 7.583, 3.031], [0.582, 11.095, 3.447], [10.331, 0.074, 0.516], [6.872, 6.029, 11.318]], "O": [[7.172, 11.226, 7.439], [7.667, 7.508, 1.702], [2.218, 7.905, 0.143], [8.757, 9.861, 9.016], [5.696, 0.916, 1.491], [8.193, 1.776, 5.982], [8.167, 3.42, 1.101], [3.463, 1.399, 0.106], [10.761, 3.094, 0.942], [10.757, 5.454, 5.616], [9.564, 4.217, 7.802], [2.146, 10.66, 10.45], [1.581, 9.322, 6.774], [11.315, 7.34, 7.409], [1.499, 3.292, 10.643], [9.514, 10.41, 6.445], [7.41, 2.308, 8.426], [0.424, 6.338, 10.342], [10.9, 7.681, 1.093], [9.559, 0.474, 4.148], [3.334, 3.632, 8.632], [4.479, 3.693, 11.345], [1.245, 2.502, 3.966], [7.739, 4.837, 3.194], [3.184, 4.327, 4.035], [8.107, 4.792, 5.841], [2.827, 9.197, 4.327], [3.829, 6.795, 4.246], [1.158, 0.383, 5.582], [9.492, 7.643, 10.175], [7.877, 9.802, 4.473], [3.588, 2.118, 2.729], [7.475, 7.028, 4.659], [6.136, 9.71, 1.642], [1.609, 7.494, 2.826], [9.32, 3.231, 10.164], [7.38, 5.201, 9.321], [7.59, 2.161, 3.413], [5.572, 1.799, 6.53], [3.607, 10.511, 1.627], [9.754, 3.143, 4.469], [1.112, 1.233, 1.219], [3.808, 5.13, 6.426], [2.52, 2.782, 6.424], [0.268, 9.586, 8.978], [1.025, 10.133, 1.477], [6.99, 8.452, 10.664], [10.506, 9.374, 4.092], [1.831, 0.238, 8.092], [11.104, 2.732, 6.584], [11.233, 0.708, 9.92], [2.116, 7.703, 8.837], [1.555, 6.942, 5.38], [8.659, 9.732, 0.412], [9.664, 5.449, 0.312], [5.7, 5.008, 4.728], [5.063, 10.979, 3.735], [7.704, 8.611, 7.013], [5.357, 8.79, 5.54], [1.807, 3.78, 1.795], [5.731, 3.454, 2.128], [3.026, 5.731, 10.318], [3.599, 10.957, 6.232], [1.402, 5.086, 7.329]], "Si": [[1.955, 6.915, 10.25], [2.764, 4.195, 7.218], [7.283, 8.821, 0.961], [7.263, 5.412, 4.631], [9.488, 3.831, 0.286], [0.584, 6.184, 6.418], [0.988, 2.798, 0.773], [7.291, 3.459, 2.447], [8.52, 8.954, 10.306], [9.445, 10.286, 4.786], [8.778, 1.861, 4.487], [5.119, 10.878, 2.069], [2.47, 3.197, 3.153], [10.451, 6.772, 11.169], [4.141, 5.332, 4.854], [0.953, 8.491, 8.021], [0.948, 11.04, 9.421], [7.001, 1.486, 7.075], [2.022, 10.861, 6.657], [8.304, 10.089, 7.484], [2.428, 7.621, 4.2]]}}, "structure_relaxed_by_dft": {"cubic_cell_side_angstrom": 11.327, "positions_angstrom": {"Ge": [[3.089, 3.952, 10.317], [4.584, 2.305, 1.198], [7.063, 8.551, 5.371], [1.162, 8.385, 1.415], [9.777, 4.011, 6.016], [1.041, 2.149, 5.624], [4.254, 9.999, 4.95], [2.375, 0.023, 0.664], [8.19, 3.81, 8.839]], "Na": [[11.15, 2.668, 8.872], [3.983, 1.346, 8.018], [5.309, 1.989, 4.312], [8.685, 6.556, 7.903], [9.497, 7.505, 3.053], [0.587, 11.061, 3.415], [10.258, 0.148, 0.598], [6.806, 6.006, 11.313]], "O": [[7.173, 11.209, 7.397], [7.682, 7.474, 1.719], [2.239, 7.86, 0.147], [8.736, 9.879, 9.022], [5.687, 0.906, 1.476], [8.169, 1.779, 5.925], [8.108, 3.442, 1.049], [3.44, 1.4, 0.107], [10.709, 3.076, 0.951], [10.766, 5.43, 5.572], [9.566, 4.248, 7.78], [2.139, 10.65, 10.401], [1.534, 9.308, 6.76], [11.27, 7.306, 7.404], [1.466, 3.268, 10.611], [9.537, 10.402, 6.445], [7.403, 2.322, 8.366], [0.42, 6.329, 10.305], [10.886, 7.658, 1.096], [9.584, 0.461, 4.127], [3.325, 3.567, 8.609], [4.477, 3.681, 11.319], [1.216, 2.531, 3.938], [7.735, 4.824, 3.183], [3.161, 4.353, 4.011], [8.097, 4.765, 5.819], [2.818, 9.196, 4.337], [3.848, 6.808, 4.26], [1.14, 0.375, 5.529], [9.474, 7.646, 10.152], [7.888, 9.798, 4.478], [3.562, 2.118, 2.726], [7.464, 7.018, 4.664], [6.151, 9.683, 1.7], [1.614, 7.471, 2.836], [9.31, 3.221, 10.118], [7.371, 5.213, 9.296], [7.627, 2.132, 3.343], [5.542, 1.776, 6.489], [3.607, 10.471, 1.616], [9.761, 3.141, 4.431], [1.105, 1.23, 1.24], [3.81, 5.102, 6.42], [2.512, 2.758, 6.386], [0.234, 9.555, 8.977], [1.028, 10.105, 1.454], [6.982, 8.459, 10.677], [10.523, 9.325, 4.1], [1.73, 0.266, 8.063], [11.056, 2.698, 6.571], [11.162, 0.701, 9.952], [2.111, 7.696, 8.808], [1.577, 6.927, 5.399], [8.663, 9.721, 0.449], [9.645, 5.438, 0.297], [5.693, 4.988, 4.713], [5.038, 10.988, 3.744], [7.73, 8.597, 7.014], [5.362, 8.82, 5.584], [1.795, 3.792, 1.767], [5.709, 3.436, 2.152], [3.007, 5.689, 10.252], [3.562, 10.944, 6.266], [1.401, 5.053, 7.328]], "Si": [[1.959, 6.892, 10.214], [2.763, 4.158, 7.201], [7.294, 8.801, 0.999], [7.252, 5.4, 4.617], [9.455, 3.823, 0.263], [0.59, 6.158, 6.414], [0.963, 2.786, 0.773], [7.28, 3.454, 2.426], [8.509, 8.961, 10.307], [9.467, 10.258, 4.785], [8.794, 1.852, 4.446], [5.112, 10.851, 2.077], [2.451, 3.214, 3.135], [10.429, 6.763, 11.142], [4.137, 5.329, 4.847], [0.926, 8.47, 8.009], [0.899, 11.019, 9.416], [6.984, 1.488, 7.026], [1.969, 10.849, 6.642], [8.316, 10.085, 7.477], [2.433, 7.615, 4.212]]}}, "run_times": ["melt and quench on the learned potential PET-MAD-S 1.6, 5 runs (99 to 102 atoms): 4,266 to 4,835 s each on 4 vCPUs (Intel Xeon).", "r²SCAN+rVV10 relaxation in VASP, 6 runs (99 to 102 atoms): 678 to 1,622 s each on 16 vCPUs (AMD EPYC, Intel Xeon).", "r²SCAN response to a field in VASP, 4 runs (99 to 102 atoms): 1,003 to 2,376 s each on 16 vCPUs (AMD EPYC, Intel Xeon).", "r²SCAN response to a field in VASP (again, by damped steps, as the Born charges had missed their sum rule), 2 runs (102 atoms): 2,449 to 3,097 s each on 16 vCPUs (AMD EPYC, Intel Xeon).", "r²SCAN+rVV10 force constants in VASP, 4 runs (99 to 102 atoms): 706 to 1,229 s each on 16 vCPUs (AMD EPYC).", "r²SCAN+rVV10 elastic constants in VASP, 6 runs (99 to 102 atoms): 1,488 to 2,322 s each on 16 vCPUs (AMD EPYC, Intel Xeon).", "HSE06 levels in VASP, 4 runs (99 to 102 atoms): 138 to 280 s each on 16 vCPUs (AMD EPYC, Intel Xeon).", "r²SCAN optical spectrum in VASP, 4 runs (99 to 102 atoms): 463 to 884 s each on 16 vCPUs (AMD EPYC, Intel Xeon).", "melt and quench on the learned potential PET-MAD-S 1.6 (with VASP's single points, to correct its pressure) (102 atoms): 7,940 s on 4 vCPUs (AMD EPYC)."]}